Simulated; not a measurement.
{"formula": "Ca2Zn3Ga5", "space_group": "P-4m2", "property": "plasma frequency and Fermi velocity", "method": {"name": "r²SCAN", "program": "The DFT code and BoltzTraP2 26.3.1", "known_error": "In our tests on 28 metals, its plasma frequencies missed the measured ones by 13% in the median and were mostly too high, most of all in the magnets Fe and FeSn, at 1.7 and 2.6 times the measured."}, "notes": ["BoltzTraP2 interpolated the bands from 1768 irreducible k-points. The sums over the Fermi surface are at 300 K, without spin–orbit coupling. The plasma frequency is Drude's, unscreened. All electrons are taken to have one mean free path λ, which isn't calculated. Correlations that make electrons heavier are left out."], "structure": {"cell": {"a": 4.15, "c": 11.032}, "sites": [["Ca", "2g", 0, 0.5, 0.2436], ["Zn", "1a", 0, 0, 0], ["Zn", "2g", 0, 0.5, 0.8658], ["Ga", "1b", 0.5, 0.5, 0], ["Ga", "1c", 0.5, 0.5, 0.5], ["Ga", "1d", 0, 0, 0.5], ["Ga", "2g", 0, 0.5, 0.6437]], "relaxed_in": "r²SCAN", "starting_structure": "a calculated one from the Alexandria database"}, "values": {"plasma_frequency_eV": 5.34, "rms_fermi_velocity_1e5_m_per_s": 8.23, "resistivity_times_mean_free_path_1e-16_ohm_m2": 15.2, "lowest_plasma_frequency_eV": 3.78, "highest_plasma_frequency_eV": 5.97, "resistivity_times_mean_free_path_along_best_axis_1e-16_ohm_m2": 12.7, "resistivity_times_mean_free_path_along_worst_axis_1e-16_ohm_m2": 24.6}, "ground_state": {"method": "r²SCAN", "program": "dft", "energy_above_hull_meV_per_atom": 33, "magnetic_order": "none"}, "notes_on_the_results": {"notes": ["The plasma frequency is 5.97 eV in the ab plane and 3.78 along c, with a root mean square of 5.34. On their own k-mesh, these sums have 0.31 states per eV and atom at the Fermi level.", "The resistivity times λ is 12.7 × 10⁻¹⁶ Ω m² in the ab plane and 24.6 along c, with a harmonic mean of 15.2.", "The remaining notes are on the crystal's structure and ground state.", "Another structure of this formula, one from Alexandria in space group Ibam, lies 24 meV per atom below the crystal."]}, "run_times": {"this_property": ["r²SCAN single point with band energies (10 atoms, 256 k-points, bands at 50 k-points): 24 s on 4 vCPUs (Intel Xeon).", "r²SCAN single point with band energies, 8 runs (10 atoms, 256 k-points): from 15 s (bands at 276 k-points) to 83 s (bands at 1,768 k-points) on 16 vCPUs (Intel Xeon), summing to 5.5 min.", "BoltzTraP2, band interpolation and Boltzmann transport, 5 runs (10 atoms): from 7 s (5 bands, 50 irreducible k-points) to 27 s (6 bands, 1,768 irreducible k-points) on 4 vCPUs (Intel Xeon), summing to 69 s.", "Together these used 94 vCPU-minutes."]}}